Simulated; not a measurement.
{"formula": "Mg(OH)2", "space_group": "P-3m1", "property": "the elastic constants, and the bulk, shear and Young's moduli", "method": {"name": "small strains, starting from the crystal as relaxed in vdW-DF2", "program": "VASP 6.6.1", "run_in": "vdW-DF2", "as_run": ["VASP strained the relaxed crystal, in vdW-DF2."], "by_quantity": ["bulk modulus: vdW-DF2, Hill's mean"], "in_general": "The cell is strained slightly along each independent direction, its atoms are relaxed, and the elastic constants are read from the stresses, in the ground state's own method and magnetic order. The moduli are Hill's means for a dense polycrystal at 0 K. They say how a perfect crystal gives at first, and nothing of when it yields or breaks. Our DFT code, VASP or ABINIT gives the forces and stresses, and our own scripts fit the constants to them. Outside our DFT code they also relax the atoms, and they correct VASP's stress for its cutoff."}, "notes": ["VASP strained the relaxed crystal, in vdW-DF2."], "caution": "Some of these results are doubtful; see the notes after them.", "structure": {"cell": {"a": 3.209, "c": 4.918}, "sites": [["Mg", "1a", 0, 0, 0], ["O", "2d", "1/3", "2/3", 0.2127], ["H", "2d", "1/3", "2/3", 0.4093]], "relaxed_in": "vdW-DF2", "starting_structure": "a measured one from the Crystallography Open Database"}, "values": {"bulk_modulus_in_GPa": 43, "shear_modulus_in_GPa": 32, "Young's_modulus_in_GPa": 78}, "notes_on_the_results": {"notes": ["Elastic constants in GPa (atoms relaxed under strains of about 1%, x along a and y in the plane of a and b): C₁₁ = 148, C₁₂ = 42.0, C₁₃ = 10.6, C₃₃ = 44.5, C₄₄ = 19.4, C₁₄ = −0.8.", "A polycrystal, by Hill's mean: bulk modulus 43.3 GPa, shear modulus 32.4 GPa, Young's modulus 77.9 GPa, Poisson's ratio 0.20. The crystal is so anisotropic that the mean is only a rough guide, since Reuss's and Voigt's bounds put the bulk modulus between 34.8 and 51.9 GPa."]}, "run_times": {"this_calculation": ["The learned potential PET-OMat, finite-difference Hessian to precondition DFT's relaxation, 5 runs (5 atoms): 9 to 10 s each on 4 vCPUs (AMD EPYC), summing to 48 s.", "VASP, vdW-DF2 relaxation in a fixed cell for the elastic constants, 5 runs (5 atoms, 450 k-points): from 19 s (1 step) to 88 s (3 steps) on 16 vCPUs, summing to 4.5 min.", "Together these used 74 vCPU-minutes."]}}